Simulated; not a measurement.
{"formula": "C8H7BrO2Ru", "space_group": "P-1", "property": "relaxed structure and formation energy", "method": {"name": "r²SCAN+rVV10", "program": "dft", "known_error": "On molecular and organic crystals with hydrogen in our tests, none with a Hubbard U, it put 14 formation energies 0.1 eV per atom below their measured enthalpies, and made volumes 5% too small, on average. Its competing phases and elements may have used any of our builds. Put on one zero, their energies agreed within 0.13 meV per atom in nine of ten, but about one magnetic run in fifty ended in another state."}, "notes": ["The hull is built from a list of measured and predicted phases of these elements, in the same method. Most of those were relaxed by a learned potential and then loosely by DFT, which in a few left the potential's cell as it was.", "In our tests the cohesive energies of 22 transition metals missed by 0.4 eV per atom on average, and a compound carries its elements' errors in proportion.", "The formation energy leaves out zero-point energy, which matters with so much hydrogen.", "The cohesive energy is relative to free atoms, and not to free molecules.", "An organic compound can lie far above the hull and still keep, since its bonds change only over high barriers.", "The groups are judged by their atoms' distances, and leave out bonds to metals.", "A label such as H1 counts that element's sites, in the structure's order.", "Our list of phases has no other structure of this formula, so none was compared.", "In a crystal of molecules, the gap in r²SCAN+rVV10 was typically 35 to 45% narrower than by G₀W₀ in our tests."], "structure": {"cell": {"a": 6.656, "b": 7.421, "c": 9.569, "alpha": 91.97, "beta": 94.63, "gamma": 110.07}, "sites": [["Ru", "2i", 0.0247, 0.2212, 0.224], ["H", "2i", 0.1869, 0.9099, 0.4776], ["H", "2i", 0.1434, 0.8024, 0.3036], ["H", "2i", 0.2642, 0.2777, 0.5114], ["H", "2i", 0.3392, 0.0703, 0.0943], ["H", "2i", 0.3517, 0.5779, 0.3426], ["H", "2i", 0.4068, 0.8947, 0.3898], ["H", "2i", 0.3931, 0.4462, 0.0859], ["C", "2i", 0.1008, 0.7331, 0.9458], ["C", "2i", 0.1323, 0.6621, 0.6773], ["C", "2i", 0.2522, 0.9171, 0.3763], ["C", "2i", 0.2884, 0.109, 0.3214], ["C", "2i", 0.2907, 0.2738, 0.4015], ["C", "2i", 0.3284, 0.1624, 0.1808], ["C", "2i", 0.3338, 0.4316, 0.3121], ["C", "2i", 0.3596, 0.362, 0.1765], ["O", "2i", 0.1767, 0.6982, 0.0489], ["O", "2i", 0.2077, 0.5759, 0.6099], ["Br", "2i", 0.2535, 0.1185, 0.7865]], "relaxed_in": "r²SCAN+rVV10", "before_relaxation": {"source": "a measured one from the Crystallography Open Database", "space_group": "P-1", "cell": {"a": 6.959, "b": 7.662, "c": 9.871, "alpha": 91.84, "beta": 93.86, "gamma": 112.85}, "sites": [["Ru", "2i", 0.0259, 0.2275, 0.2297], ["H", "2i", 0.1551, 0.9107, 0.4371], ["H", "2i", 0.1689, 0.8369, 0.2896], ["H", "2i", 0.2713, 0.2839, 0.4923], ["H", "2i", 0.3182, 0.1022, 0.0993], ["H", "2i", 0.3593, 0.5686, 0.3433], ["H", "2i", 0.3715, 0.9256, 0.3902], ["H", "2i", 0.3932, 0.4591, 0.1029], ["C", "2i", 0.0994, 0.7362, 0.936], ["C", "2i", 0.1322, 0.6675, 0.6733], ["C", "2i", 0.2399, 0.9321, 0.3616], ["C", "2i", 0.2773, 0.123, 0.3122], ["C", "2i", 0.2848, 0.2809, 0.3941], ["C", "2i", 0.3097, 0.1805, 0.1773], ["C", "2i", 0.3303, 0.4377, 0.3112], ["C", "2i", 0.3494, 0.3776, 0.179], ["O", "2i", 0.1737, 0.7097, 0.0344], ["O", "2i", 0.2094, 0.5925, 0.61], ["Br", "2i", 0.2561, 0.1046, 0.7766]]}}, "values": {"formation_energy_eV_per_atom": -0.25, "energy_above_hull_meV_per_atom": 176, "cohesive_energy_eV_per_atom": 5.09, "band_gap_eV": 2.75, "gap_is_direct": false, "least_direct_gap_eV": 2.77, "density_g_per_cm3": 2.38, "volume_Å3_per_atom": 11.62, "magnetic_order": "none", "covalent_groups_of_non_metals_per_formula_unit": {"C6H7": 1, "CO": 2}, "dimensions_of_bonding": 0, "is_polar": false, "nearest_neighbours_Å": {"H–C": 1.08, "C–O": 1.15, "C–C": 1.42, "Ru–C": 1.86, "Ru–Br": 2.56}, "neighbours": {"Ru": "7 C (2 at 1.86 and 5 at 2.19 to 2.33 Å, the nearest two 91° apart) and 1 Br at 2.56 Å", "H1, H2, H3, H4, H5, H6 and H7": "1 C at 1.08 to 1.10 Å", "C1 and C2": "1 O at 1.15 Å and 1 Ru at 1.86 Å (O–C–Ru 172 to 178°)", "C3": "3 H (2 at 1.09 and 1 at 1.10 Å) and 1 C at 1.48 Å", "C4": "3 C (1 at 1.42, 1 at 1.43 and 1 at 1.48 Å) and 1 Ru at 2.33 Å", "C5, C6, C7 and C8": "1 H at 1.08 Å, 2 C at 1.42 to 1.44 Å (C–C–C 108°) and 1 Ru at 2.19 to 2.28 Å", "O1 and O2": "1 C at 1.15 Å", "Br": "1 Ru at 2.56 Å"}, "lowest_mixture_of_other_formulas": [{"formula": "C", "share_of_atoms": 0.39}, {"formula": "(H3O)Br·2H2O", "space_group": "Cc", "share_of_atoms": 0.386, "formation_energy_eV_per_atom": -0.978, "structure_is_from": "the Materials Project"}, {"formula": "CH4", "space_group": "I-43m", "share_of_atoms": 0.153, "formation_energy_eV_per_atom": -0.258, "structure_is_from": "the Materials Project"}, {"formula": "Ru", "share_of_atoms": 0.047}, {"formula": "RuBr3", "space_group": "Pmmn", "share_of_atoms": 0.023, "formation_energy_eV_per_atom": -0.405, "structure_is_from": "the Materials Project"}], "energy_above_that_mixture_meV_per_atom": 176}, "measured": ["Measured at 298 K: a = 6.959 Å, b = 7.662 Å, c = 9.871 Å, α = 91.84°, β = 93.86° and γ = 112.85° (Dalton Transactions, 2003; COD 7012389). The relaxed volume is 8.6% smaller. In the measured cell, the relaxed fractional coordinates put every atom but H within 0.23 Å of its measured place, and every H within 0.45 Å. A measured place of H is often rough, above all where it was found with X-rays, which hardly see H and put it too near the atom that it is bonded to.", "Measured: volume 12.71 Å³/atom (298 K, diffraction)."], "notes_on_the_results": {"notes": ["DFT reaches this structure both by itself and after a learned potential has taken the relaxation's first steps. No distortion of lower symmetry was looked for, except any that an order of spins or orbitals brings, so the crystal may be unstable against one.", "Its volume ends 9% smaller than in the measured structure from which it began. The calculation leaves out thermal and zero-point expansion.", "The strongest bonds, judged by their lengths, form separate RuH₇C₈O₂Br groups, and the shortest contact between those is H–H at 2.25 Å. Between atoms other than H it is C–O at 3.10 Å.", "The formation energy is relative to hcp Ru, H₂ molecules, graphite, O₂ molecules and solid Br₂.", "No moments survive from a start with parallel spins.", "The band gap is indirect, from the zone-boundary point k = (0.5, 0, −0.5) to the zone-boundary point k = (0, 0, 0.5). The least direct gap lies at the zone-boundary point k = (0, 0, 0.5). Here k is in the reciprocal axes of the conventional cell."]}, "run_times": {"relaxation_and_ground_state": ["The learned potential PET-MAD, first guess at the structure, which DFT may not use (38 atoms): 20 s on 4 vCPUs (Intel Xeon).", "r²SCAN+rVV10 single point, 2 runs (38 atoms, 24 k-points, spin-polarised): 10 to 15 s each on 16 vCPUs.", "r²SCAN+rVV10 relaxation, 4 runs (38 atoms): from 16 s (18 k-points, 8 steps) to 29 s (24 k-points, 15 steps) on 16 vCPUs (AMD EPYC), summing to 87 s.", "r²SCAN+rVV10 single point with band energies, 2 runs (38 atoms, 24 k-points): 12 s (bands at 45 k-points) and 19 s (bands at 110 k-points) on 16 vCPUs.", "Together these used 39 vCPU-minutes."]}}